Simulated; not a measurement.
{"reaction": "BCl2(NHtBu) → BCl2(NH2) + Me2C=CH2", "what": "Loss of an alkene from NHtBu in (tert-butylamino)dichloroborane, in the gas", "ligands": {"NHtBu": "tert-butylamido", "NH2": "amido"}, "about": "Each species is calculated as one uncharged molecule in vacuum, in its lowest form found, whatever its form in a real solid, liquid or vapour. Molecules are chosen to fill series, and some have never been made.", "series": ["Loss of an alkene from NHtBu in MCl2(NHtBu), in the gas", "Loss of an alkene from X in BCl2X, in the gas", "Loss of an alkene from NHtBu in B(NHtBu)Z2, in the gas"], "method": {"program": "The DFT code, in Gaussian basis sets, with all electrons and scalar relativity (X2C).", "structures": "Shapes, conformers and spins were searched with the learned potential OrbMol-v2. The lowest few of each spin were then relaxed in PBE0-D3(BJ), which also gave the harmonic vibrations. That used x2c-TZVPPall on C and H, and the energies' basis on other atoms.", "energies": "Single points on those structures, each with a search for lower electronic states, in x2c-TZVPPall (quadruple zeta from K on) with added diffuse functions, and with no counterpoise correction. Open shells are unrestricted, and so is a singlet where that lowers it. Each species has the spin that is lowest in ωB97M-V, which is the main method. ωB97M(2) is a double hybrid.", "CCSD(T)": "On restricted Hartree–Fock orbitals, in x2c-TZVPPall, plus MP2's change on going to x2c-QZVPPall with added diffuse functions. Hf to Hg instead have cc-pwCVTZ-PP and cc-pwCVQZ-PP, with core potentials. The valence is correlated, with any shells just under it, and the rest is frozen. It isn't extrapolated to a complete basis.", "thermal_terms": "An ideal gas at 1 bar, of rigid rotors with PBE0-D3(BJ)'s unscaled harmonic vibrations. The entropy of modes under about 100 cm⁻¹ is damped by Grimme's formula. Only one conformer counts, so entropies and free energies of floppy molecules are rough. All the methods share these terms, and the spin–orbit shift.", "charges_and_bond_orders": "Intrinsic charges and spin populations come from the DFT code's own form of intrinsic atomic orbitals, and bond orders are Wiberg–Mayer indices in similar orbitals.", "spin_orbit_coupling": "Only degenerate radicals' first-order lowering is counted, from their PBE0 orbitals, or for a free atom from the DFT code's built-in PBE atom."}, "check_against_measurements": "This kind of step is unchecked, as the check had no such case. On 16 measured enthalpies of reductive elimination (of H2, CH4, SiH4 or a halogen, mostly from groups 13 and 14), ωB97M-V is off by a mean of 11 kJ/mol (3.7%), and passes the marks that were set beforehand.", "check_of_the_search": "Of 139 random reactions that were searched again, with 2.5 times the effort and other random starts, 0 of 263 species and 2 of 32 saddles came out over 4 kJ/mol lower. The largest fall in a barrier was 41 kJ/mol (13%). The reaction enthalpies moved by a mean of 0.1 kJ/mol (0.04%). That leaves out 1 whose repeat hadn't ended.", "products_less_reactants": {"enthalpy_at_298_K_kJ_per_mol": {"ωB97M-V": 63.6, "PBE0-D3(BJ)": 68.9, "r²SCAN-D4": 61.0, "ωB97M(2)": 67.1, "CCSD(T)": 64.6}, "agreement": "The 5 values agree on its sign. They span 8 kJ/mol, or 12% of ωB97M-V's.", "its_parts_kJ_per_mol": {"ωB97M-V electronic energy": 73.3, "spin–orbit shift": 0.0, "PBE0-D3(BJ) zero-point energy": -12.0, "heating to 298 K": 2.3}, "PBE0-D3(BJ)_entropy_at_298_K_J_per_mol_K": 180, "ωB97M-V_Gibbs_energy_at_1_bar_kJ_per_mol": {"298 K": 10, "500 K": -28, "700 K": -65}, "D3(BJ)_dispersion's_part_of_PBE0's_value_kJ_per_mol": 16.1}, "barrier": {"path": "One step, in the reactant's spin, in which a hydrogen moves from the alkyl group's second carbon to the ligand's donor atom, whose bond to that group breaks. No other mechanism was searched, and one may be faster.", "search": "It's the lowest found in 24 tries with the learned potential OrbMol-v2, refined in PBE0-D3(BJ). Only the potential's own saddle, which lies close by, was followed downhill to both sides.", "check_against_measurements": "This kind of step is unchecked, as the check had no such case. A check on 9 measured activation energies (of β-hydride elimination from alkyls of B, Al and Ga, and of the decay of SiH4, Si2H6 and GeH4) missed its marks, as only 5 gave a saddle in PBE0. With ωB97M-V added for such saddles, 9 of the same cases give one, and ωB97M-V is off by a mean of 10 kJ/mol (6.3%), and most on Si2H6, whose saddle lies under its products. Its changes between like molecules are 83% off, and too few are clear for a verdict.", "from_the_separate_reactants_to_the_saddle_without_tunnelling": {"enthalpy_at_298_K_kJ_per_mol": {"ωB97M-V": 294.7, "PBE0-D3(BJ)": 288.3, "r²SCAN-D4": 269.6, "ωB97M(2)": 303.3, "CCSD(T)": 307.8}, "agreement": "The 5 values agree on its sign. They span 38 kJ/mol, or 13% of ωB97M-V's.", "its_parts_kJ_per_mol": {"ωB97M-V electronic energy": 315.9, "spin–orbit shift": 0.0, "PBE0-D3(BJ) zero-point energy": -23.5, "heating to 298 K": 2.3}, "PBE0-D3(BJ)_entropy_at_298_K_J_per_mol_K": 26, "ωB97M-V_Gibbs_energy_at_1_bar_kJ_per_mol": {"298 K": 287, "500 K": 282, "700 K": 278}, "D3(BJ)_dispersion's_part_of_PBE0's_value_kJ_per_mol": 0.7}, "saddle_in_PBE0-D3(BJ)": {"imaginary_wavenumber_cm⁻¹": 1241, "breaking": [{"bond": "C–H", "length_Å": 1.205, "order": 0.58}, {"bond": "N–C", "length_Å": 2.448, "order": 0.16}], "forming": [{"bond": "N–H", "length_Å": 1.669, "order": 0.17}], "moving_hydrogen's_intrinsic_charge_e": 0.31, "centre's_intrinsic_charge_e": 0.21, "atoms_Å": "B 0.000 0.000 0.000; Cl 0.900 -0.149 -1.542; Cl -1.096 1.437 0.072; C 0.034 1.140 3.336; C -0.393 -0.266 3.389; C 0.540 -1.276 3.921; C -1.731 -0.631 3.111; N 0.079 -0.860 1.061; H 1.104 1.245 3.175; H -0.220 1.570 4.316; H -0.521 1.695 2.582; H 1.568 -1.078 3.627; H 0.248 -2.286 3.639; H 0.478 -1.206 5.016; H -1.282 -0.903 2.026; H -2.091 -1.556 3.550; H -2.456 0.168 3.000; H 0.717 -1.628 0.887"}}, "rates": {"method": "Transition-state theory for this one path, with no tunnelling or recrossing. It's capped where the step or its reverse would outrun the collisions of hard spheres 5 Å across. It's the forward rate alone, in the high-pressure limit, so a small molecule at a reactor's pressure can be far slower, and a surface far faster. The rates aren't checked against measurements, and an error of 10 kJ/mol changes one 8-fold at 300 °C. The methods share their entropies, whose error can be tenfold too, and isn't in the spread.", "200 °C": {"log10_of_the_rate_per_s": {"ωB97M-V": -18.3, "PBE0-D3(BJ)": -17.5, "r²SCAN-D4": -15.5, "ωB97M(2)": -19.2, "CCSD(T)": -19.7}, "spread_across_methods_in_powers_of_ten": 4.2, "in_ωB97M-V": {"set_by": "the saddle", "ΔH_kJ_per_mol": 296, "log10_of_the_prefactor_of_exp(−ΔH/RT)_per_s": 14.4}}, "300 °C": {"log10_of_the_rate_per_s": {"ωB97M-V": -12.5, "PBE0-D3(BJ)": -11.9, "r²SCAN-D4": -10.2, "ωB97M(2)": -13.3, "CCSD(T)": -13.7}, "spread_across_methods_in_powers_of_ten": 3.5, "in_ωB97M-V": {"set_by": "the saddle", "ΔH_kJ_per_mol": 296, "log10_of_the_prefactor_of_exp(−ΔH/RT)_per_s": 14.5}}, "400 °C": {"log10_of_the_rate_per_s": {"ωB97M-V": -8.5, "PBE0-D3(BJ)": -8.0, "r²SCAN-D4": -6.5, "ωB97M(2)": -9.1, "CCSD(T)": -9.5}, "spread_across_methods_in_powers_of_ten": 3.0, "in_ωB97M-V": {"set_by": "the saddle", "ΔH_kJ_per_mol": 296, "log10_of_the_prefactor_of_exp(−ΔH/RT)_per_s": 14.5}}}, "species": [{"species": "BCl2(NHtBu)", "name": "(tert-butylamino)dichloroborane", "formula": "C4H10BCl2N", "spin": "singlet", "starts_relaxed": {"by the learned potential": 32, "by DFT, until clearly higher": 1}, "in_PBE0-D3(BJ)": {"bonds_to_the_centre": [{"ligand": "Cl", "count": 2, "distances_Å": {"B–Cl": 1.772}, "bond_order": 1.1, "relaxed_force_constant_N_per_m": 320, "ligand's_intrinsic_charge_e": -0.13}, {"ligand": "NHtBu", "count": 1, "distances_Å": {"B–N": 1.384}, "bond_order": 1.35, "relaxed_force_constant_N_per_m": 678, "ligand's_intrinsic_charge_e": 0.01}], "angles_degrees": {"Cl–B–Cl": [117], "Cl–B–N": [118, 124]}, "centre's_charge_e": {"intrinsic": 0.23, "Bader": 2.13}, "dipole_moment_D": 3.25, "highest_filled_level_eV": -7.85, "orbital_gap_eV": 7.5, "zero_point_energy_kJ_per_mol": 384.8, "entropy_at_298_K_J_per_mol_K": 404, "strongest_harmonic_infrared_bands_[cm⁻¹,km/mol]": [[915, 154], [967, 108], [1353, 85], [1485, 107], [1526, 257]], "atoms_Å": "B 0.000 0.000 0.000; Cl -0.177 -0.558 -1.672; Cl 1.415 0.980 0.384; C -1.249 1.433 2.586; C -1.132 -0.070 2.354; C 0.039 -0.646 3.144; C -2.422 -0.751 2.794; N -0.972 -0.356 0.918; H -0.343 1.952 2.276; H -1.413 1.636 3.646; H -2.090 1.842 2.023; H 0.979 -0.182 2.849; H 0.118 -1.722 2.979; H -0.108 -0.470 4.211; H -3.278 -0.358 2.240; H -2.366 -1.830 2.635; H -2.600 -0.576 3.855; H -1.718 -0.919 0.541"}}, {"species": "BCl2(NH2)", "name": "aminodichloroborane", "formula": "H2BCl2N", "spin": "singlet", "starts_relaxed": {"by the learned potential": 24, "by DFT, until clearly higher": 3}, "in_PBE0-D3(BJ)": {"bonds_to_the_centre": [{"ligand": "Cl", "count": 2, "distances_Å": {"B–Cl": 1.761}, "bond_order": 1.12, "relaxed_force_constant_N_per_m": 336, "ligand's_intrinsic_charge_e": -0.12}, {"ligand": "NH2", "count": 1, "distances_Å": {"B–N": 1.384}, "bond_order": 1.33, "relaxed_force_constant_N_per_m": 688, "ligand's_intrinsic_charge_e": -0.03}], "angles_degrees": {"Cl–B–Cl": [119], "Cl–B–N": [120]}, "centre's_charge_e": {"intrinsic": 0.26, "Bader": 2.15}, "dipole_moment_D": 2.74, "highest_filled_level_eV": -8.61, "orbital_gap_eV": 8.22, "zero_point_energy_kJ_per_mol": 89.5, "entropy_at_298_K_J_per_mol_K": 294, "strongest_harmonic_infrared_bands_[cm⁻¹,km/mol]": [[537, 126], [790, 78], [1090, 300], [1365, 160], [1622, 192]], "atoms_Å": "B 0.000 0.000 0.000; Cl -0.053 0.321 -1.731; Cl 0.436 1.297 1.108; N -0.299 -1.261 0.485; H -0.278 -1.478 1.466; H -0.551 -2.023 -0.118"}}, {"species": "Me2C=CH2", "name": "isobutene", "formula": "C4H8", "smiles": "C=C(C)C", "spin": "singlet"}], "run_times": ["search over shapes, conformers and spins, with the learned potential OrbMol-v2, 3 runs (6 to 18 atoms): 18 to 169 s each on 4 vCPUs (AMD EPYC, Intel Xeon).", "PBE0-D3(BJ) relaxations and vibrations, in the DFT code (18 atoms): 133 s on 8 vCPUs (AMD EPYC).", "single points in four functionals, with PBE0's charges and bond orders, in the DFT code, 2 runs (18 atoms): 91 to 121 s each on 8 vCPUs (AMD EPYC).", "PBE0-D3(BJ) relaxations and vibrations, in the DFT code, 2 runs (6 to 12 atoms): 16 to 56 s each on 4 vCPUs (AMD EPYC).", "single points in four functionals, with PBE0's charges and bond orders, in the DFT code, 2 runs (6 to 12 atoms): 25 to 53 s each on 4 vCPUs (AMD EPYC).", "CCSD(T) in a triple-zeta basis, and MP2 in a quadruple-zeta one, in the DFT code, 2 runs (18 atoms): 317 to 368 s each on 16 vCPUs (AMD EPYC).", "CCSD(T) in a triple-zeta basis, and MP2 in a quadruple-zeta one, in the DFT code, 2 runs (6 to 12 atoms): 7 to 16 s each on 8 vCPUs (AMD EPYC).", "search for the saddle point, with the learned potential OrbMol-v2 (18 atoms): 417 s on 4 vCPUs (AMD EPYC).", "PBE0-D3(BJ) saddle search and vibrations, in the DFT code (18 atoms): 111 s on 8 vCPUs (AMD EPYC)."]}